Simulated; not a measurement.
{"formula": "YAu7Ga5", "space_group": "Imm2", "property": "Bader charges", "method": {"name": "r²SCAN, with Bader's analysis of the density", "program": "our DFT code", "known_error": "In our tests on over 100 crystals, our DFT code's and VASP's mean charges of an element differed by 0.01 e in the median, and by about 0.3 e at most, in perchlorates, where our DFT code's match a calculation with all the electrons."}, "notes": ["Sites are numbered by element in the order of the structure's list, and are given only where an element's atoms differ by 0.05 e or more.", "A Bader charge is not an oxidation state: in a salt it's usually smaller, and in an alloy it also counts how the atoms share the space.", "Our own script averages the atoms' charges, and gives any maximum of the density on a bond between two like atoms of a non-metal or metalloid to those atoms.", "Electrons between the atoms, as in an electride, count as an atom's unless the density has a maximum there.", "The values leave out spin–orbit coupling."], "structure": {"cell": {"a": 5.508, "b": 9.36, "c": 9.024}, "sites": [["Y", "2a", 0, 0, 0], ["Au", "2a", 0, 0, 0.3194], ["Au", "2a", 0, 0, 0.6729], ["Au", "2b", 0, 0.5, 0.2741], ["Au", "4d", 0, 0.3141, 0.5249], ["Au", "4d", 0, 0.3297, -0.002], ["Ga", "2b", 0, 0.5, 0.755], ["Ga", "8e", 0.2432, 0.2557, 0.2614]], "relaxed_in": "r²SCAN", "starting_structure": "a calculated one from the Alexandria database"}, "values": {"mean_charges_e": {"Y": 1.86, "Au": -0.65, "Ga": 0.54}, "charges_of_unlike_sites_e": {"Au1": -0.77, "Au2": -0.52, "Au3": -0.56, "Au4": -0.72, "Au5": -0.64}, "mean_basin_volumes_Å3": {"Y": 15.1, "Au": 21.8, "Ga": 12.9}}, "ground_state": {"method": "r²SCAN", "program": "our DFT code", "energy_above_hull_meV_per_atom": 97, "magnetic_order": "none"}, "run_times": {"this_property": ["Our DFT code, r²SCAN single point with Bader charges (13 atoms, 384 k-points): 45 s on 16 vCPUs (Intel Xeon)."]}}